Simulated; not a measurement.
{"formula": "CuSbAsO6", "space_group": "C2/c", "property": "band gap and magnetic moments under pressure", "method": {"name": "r²SCAN, from cells of slightly less and more volume with the shape and atoms relaxed, at 0 K", "program": "dft", "known_error": "In our tests of r²SCAN on nine mostly stiff crystals without moments, the gap's dE/d ln V was on average 1.0 eV from the measured one and its dE/dP 7 meV per GPa, though a soft crystal's error per GPa can be many times that, and those tests say nothing of a magnet's slopes."}, "notes": ["The slopes leave out spin–orbit coupling, which can change them.", "The remaining notes are on the crystal's structure and ground state.", "r²SCAN can choose the wrong magnetic order, or give one to a crystal that really has none."], "caution": "The crystal's structure or ground state is in some doubt; see the notes after the results.", "values": {"gap_slope_with_pressure_meV_per_GPa": -30.3, "gap_slope_with_log_volume_eV": 3.22, "least_direct_gap_slope_with_log_volume_eV": 3.44, "log_moment_slope_with_log_volume": 0.0, "hydrostatic_bulk_modulus_GPa": 106}, "structure": {"cell": {"a": 4.913, "b": 8.832, "c": 9.001, "beta": 90.98}, "sites": [["Cu", "4a", 0, 0, 0], ["Sb", "4e", 0, 0.3048, 0.25], ["As", "4e", 0, 0.6349, 0.25], ["O", "8f", 0.1507, 0.482, 0.3631], ["O", "8f", 0.1675, 0.2213, 0.862], ["O", "8f", 0.1917, 0.1447, 0.37]], "relaxed_in": "r²SCAN", "starting_structure": "a calculated one from the Alexandria database"}, "ground_state": {"method": "r²SCAN", "program": "dft", "energy_above_hull_meV_per_atom": 62, "band_gap_eV": 1.18, "band_gap_with_spin_orbit_eV": 1.17, "magnetic_order": "antiferromagnetic"}, "notes_on_the_results": {"notes": ["With 2% less and more volume (steps of 0.02 in ln V), and the shape and atoms relaxed, in the same magnetic order, the pressure changes by +2.32 and −1.93 GPa, which is a bulk modulus of 106 GPa. Each 1% of volume changes a by 0.09%, b by 0.28% and c by 0.63%, and the angles too.", "The r²SCAN gap changes by −64 meV when squeezed and by +64 meV when stretched, so dE/d ln V is 3.22 eV and dE/dP is −30.3 meV per GPa.", "The least direct gap changes by −69 meV when squeezed and by +69 meV when stretched, so its dE/d ln V is 3.44 eV and its dE/dP is −32.4 meV per GPa.", "The integral of the spin density's size, which is 0.11 μB per atom, changes by −0.06% when squeezed and by −0.05% when stretched, so d ln m/d ln V is 0.00.", "The remaining notes are on the crystal's structure and ground state.", "The crystal's relaxation began in space group P-31c with 18 atoms in the primitive cell, and didn't keep that symmetry.", "Against the structure on which the magnetic orders were first compared, the lowest one's relaxation strains the crystal by up to 2.1% and shifts atoms by up to 0.33 Å.", "Without a U, the gap in r²SCAN of a compound with moments on an open d shell can be several times too narrow."]}, "run_times": {"this_property": ["r²SCAN relaxation in a fixed cell, 7 runs (36 atoms, 100 k-points, spin-polarised): from 2.5 min (1 step) to 8.0 min (5 steps) on 16 vCPUs (Intel Xeon), summing to 39 min.", "r²SCAN single point, 3 runs (18 atoms, spin-polarised): from 28 s (180 k-points) to 70 s (245 k-points) on 16 vCPUs (Intel Xeon), summing to 2.1 min.", "r²SCAN single point with band energies, 3 runs (18 atoms, spin-polarised): from 36 s to 71 s (both of those: 180 k-points, bands at 77 k-points) on 16 vCPUs (Intel Xeon), summing to 2.5 min.", "Together these used 12 vCPU-hours."]}}